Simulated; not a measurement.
{"formula": "ZnGaPS", "space_group": "R3m", "property": "refractive index and optical absorption", "method": {"name": "r²SCAN by independent particles, moved to HSE06's gap, without excitons, local fields, phonons or spin–orbit coupling", "program": "dft", "known_error": "In our tests on 54 crystals with direct gaps over 1.2 eV, it missed the refractive index measured below the gap by 3% on average, while Abbe numbers were about a quarter too high, and absorption near the edge was often only half the measured."}, "notes": ["The onsets share the error of HSE06's gap. In our tests on 150 semiconductors to which it gave 1 to 4 eV, HSE06 missed the measured gap by 0.3 eV on average, and was up to about 1 eV too narrow in ionic ones.", "The remaining notes are on the crystal's structure and ground state.", "The gap in r²SCAN is typically 20 to 30% too narrow, by our tests."], "values": {"refractive_index_at_long_wavelengths": 2.63, "electronic_permittivity": 6.93, "refractive_index_at_589_nm": 2.81, "refractive_index_at_589_nm_by_polarisation": {"across c": 2.83, "along c": 2.76}, "birefringence_at_long_wavelengths": 0.043, "birefringence_at_589_nm": 0.064, "abbe_number": 12, "onset_of_direct_absorption_at_1_per_μm_eV": 3.06, "onset_above_band_gap_eV": 0.28, "onset_of_direct_absorption_at_10_per_μm_eV": 3.67, "direct_absorption_at_589_nm_per_μm": 0, "efficiency_of_an_ideal_solar_cell_0.5_μm_thick_by_direct_absorption_percent": 4.4}, "structure": {"cell": {"a": 3.834, "c": 18.833}, "sites": [["Zn", "3a", 0, 0, 0], ["Ga", "3a", 0, 0, 0.4972], ["P", "3a", 0, 0, 0.1242], ["S", "3a", 0, 0, 0.6218]], "relaxed_in": "r²SCAN", "starting_structure": "a calculated one from the Materials Project"}, "ground_state": {"method": "r²SCAN", "program": "dft", "energy_above_hull_meV_per_atom": 25, "magnetic_order": "none"}, "notes_on_the_results": {"notes": ["Every transition is moved up by 0.49 eV, which makes the least direct gap 2.85 eV, as in HSE06. The band gap in HSE06 is 2.78 eV, and without phonons nothing is absorbed between the two.", "The transition across r²SCAN's least direct gap, at Γ, is allowed: its Kane energy 2|p|²/m is 4.8 eV, as a mean over polarisations (7.2 across c and 0.00 along c). That is summed over the 2 transitions within about 0.03 eV of the lowest.", "Some polarisation reaches 1 per μm at 2.95 eV, and at 3.10 eV all of them do, a spread of 0.14 eV. By axis, it is first reached at 2.95 eV across c and 3.10 eV along c.", "Up to 10 eV, the mean ε₂, smoothed, has a peak of 15 at 6.0 eV.", "Sunlight (AM1.5G) offers 3.2 mA/cm² above the band gap of 2.78 eV, of which a film 500 nm thick on a mirror, with no reflection at its front, absorbs 2.0. With only the radiative loss of a perfect absorber with that gap, a film's efficiency would be 4.4%."]}, "run_times": {"this_property": ["HSE06 single point (4 atoms, 108 k-points): 5 s on 16 vCPUs (AMD EPYC).", "r²SCAN single point with independent-particle optics, 2 runs (4 atoms, 242 k-points): 7 s (1 k-point for the optics, 8 empty bands) and 61 s (17 empty bands) on 4 vCPUs (AMD EPYC).", "Together these used 5.9 vCPU-minutes."]}}